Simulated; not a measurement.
{"formula": "Ba4SbTe2", "space_group": "I4_1/amd", "property": "Mössbauer parameters", "of": {"nucleus": "121Sb"}, "method": {"name": "r²SCAN+rVV10", "program": "dft", "known_error": "In our tests its isomer shifts missed 16 measured ones by 0.5 mm/s on average, and its quadrupole couplings missed 83 measured ones of various elements, three of them Sb's, by 10% in the median."}, "notes": ["The parameters are for atoms at rest. Velocities are for the γ ray of 37.13 keV. The coupling is eQVzz, for the ground level's tabulated quadrupole moment Q of −543 mb (Stone, IAEA, INDC(NDS)-0833, 2021).", "The hyperfine field rests on the calculated magnetic order, leaves out its orbital and dipolar parts, and isn't given as a value. At Sb in Pd₂MnSb it was 15% too large (Phys. Rev. C 13, OSTI 7362589).", "The isomer shift is against InSb, from the density at the nucleus by a straight line that is fitted to the measured shifts of 16 sites. In our tests that line put InSb itself at +0.47 mm/s, and not at zero. How well it ranks similar crystals hasn't been tested.", "Spin–orbit coupling is left out, which can move the gradients at and beside Sb and Te. In our tests it moved some heavy elements' by next to nothing, and Bi's in Bi₂Se₃ by over half.", "The gradients are those of the magnetic state, whose order, uneven filling of the orbitals or slight distortion can give a site a gradient or an asymmetry that the structure's symmetry forbids."], "caution": "The crystal's structure or ground state is in some doubt; see the notes after the results.", "values": {"sites": {"Sb": {"isomer_shift_mm_per_s": 1.06, "quadrupole_coupling_mm_per_s": -1.52, "Vzz_1e21_V_per_m2": 3.46, "asymmetry": 0, "Vzz_axis": "along c", "contact_hyperfine_field_T": null}}}, "structure": {"origin_choice": 2, "cell": {"a": 10.911, "c": 10.646}, "sites": [["Ba", "16h", 0, 0.0629, 0.186], ["Sb", "4a", 0, 0.75, 0.125], ["Te", "8d", 0, 0, 0.5]], "relaxed_in": "r²SCAN+rVV10", "starting_structure": "a calculated one from the Alexandria database"}, "ground_state": {"method": "r²SCAN+rVV10", "program": "dft", "energy_above_hull_meV_per_atom": 115, "magnetic_order": "ferromagnetic"}, "notes_on_the_results": {"notes": ["At Sb the calculation gives a contact hyperfine field of −2.7 T, counted as positive along the crystal's net spin moment.", "By Löwdin's projections, Sb's valence shell holds 1.55 s and 4.02 p electrons, of which the p orbital along the axis of Vzz holds 1.34 electrons, and the two across it 1.34 each on average. These counts move charge from anions to cations, so they compare only between sites with like neighbours, and to about 0.03 electron. In our tests an imbalance of under 0.2 electron followed the gradient poorly. In a few test crystals an s electron was worth about −19 mm/s of shift, and a p electron +1.", "The remaining notes are on the crystal's structure and ground state.", "DFT often gives a metal weak moments that the real one lacks, so this one's may not be real."]}, "run_times": {"this_property": ["r²SCAN+rVV10 single point with electric field gradients, 2 runs (14 atoms, spin-polarised): 45 s (192 k-points) and 57 s (7×7×7 k-mesh) on 16 vCPUs (AMD EPYC).", "r²SCAN+rVV10 single point (14 atoms, 192 k-points, spin-polarised): 67 s on 16 vCPUs (AMD EPYC).", "Together these used 45 vCPU-minutes."]}}